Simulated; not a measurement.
{"formula": "Ba2AgGa3Ge4", "space_group": "P-4m2", "property": "optical response and colour of a metal", "method": {"name": "r²SCAN", "program": "dft", "known_error": "In our tests on 21 metals, its reflectance near 633 nm missed the measured one by 4 percentage points in the median, but by 19 to 28 in copper, TiN and AuAl₂, and in an earlier test by 38 in VN."}, "notes": ["The spectrum is that of independent particles, without local fields or spin–orbit coupling. The free electrons' damping isn't calculated, but taken as 0.1 eV. The transitions between bands are smeared by 0.1 eV, and their lifetimes, which would smooth peaks and dips, are left out.", "A reflectance is a flat surface's at normal incidence, and the colour is that of its mirror reflection in daylight. They and ε are means over polarisations. The film is free-standing and has that mean ε, and the sunlight is AM1.5G. The sphere is far smaller than the wavelength, and a value for a range is a mean over photon energy.", "The lowest plasmon is taken as the first energy at which ε₁ rises through zero with an ε₂ under 2, or under 5 if that zero is sharp. The strongest peak of energy loss can lie far higher. Over 8 eV ε₁ often grazes zero, so the plasmon can be many eV wide, and another zero could have counted. Its energy hasn't been tested against measurement."], "values": {"unscreened_plasma_energy_of_free_electrons_eV": 4.46, "least_unscreened_plasma_energy_over_polarisations_eV": 1.45, "polarisation_of_plasmon_and_onset": "across c", "lowest_plasmon_eV": 12.17, "interband_onset_eV": null, "reflectance_percent": {"450 nm": 54, "550 nm": 53, "633 nm": 54, "650 nm": 54}, "permittivity_at_633_nm": {"ε1": 3.7, "ε2": 23}, "interband_ε2": {"0.5 eV": 46, "0.75 eV": 33, "1 eV": 17, "1.25 eV": 14, "1.5 eV": 18, "2 eV": 23, "3 eV": 19, "5 eV": 6.6}, "colour_CIELAB": {"L*": 78, "a*": 1, "b*": -1, "C*": 1}, "sunlight_absorbed_by_an_opaque_piece_percent": 42, "daylight_through_a_10_nm_film_percent": 21, "width_of_hyperbolic_range_eV": 0.31, "absorption_of_a_small_sphere_in_water_um2_per_um3": {"400 to 700 nm": 13, "700 to 1350 nm": 5.6}, "mean_interband_ε2_from_800_to_2500_nm": 24}, "structure": {"cell": {"a": 4.709, "c": 10.312}, "sites": [["Ba", "2g", 0, 0.5, 0.2486], ["Ag", "1a", 0, 0, 0], ["Ga", "1b", 0.5, 0.5, 0], ["Ga", "2g", 0, 0.5, 0.6221], ["Ge", "1c", 0.5, 0.5, 0.5], ["Ge", "1d", 0, 0, 0.5], ["Ge", "2g", 0, 0.5, 0.8702]], "relaxed_in": "r²SCAN", "starting_structure": "a calculated one from the Alexandria database"}, "ground_state": {"method": "r²SCAN", "program": "dft", "energy_above_hull_meV_per_atom": 62, "magnetic_order": "none"}, "notes_on_the_results": {"notes": ["The free electrons' plasma energy is 4.46 eV (5.4 across c and 1.4 along c). The plasmon is given for light polarised across c, where the crystal conducts best. That polarisation's ε₁ first rises through zero at 1.59 eV, but with an ε₂ of 16 that is too damped to count as a plasmon. The lowest zero that is sharp, or has little loss, is the plasmon at 12.17 eV.", "Up to 8 eV, the mean ε₂ of the transitions between bands has a local peak of 23 at 1.9 eV. For light polarised across c, the ε₂ of the transitions between bands is already over 1 at 0.3 eV, the lowest energy that is looked at, so no onset is given. A clear window, in which it stays under 1 just above the plasmon, is looked for only where the plasmon lies under 5 eV.", "At 633 nm, depending on the polarisation, it reflects 52% across c and 57% along c, a contrast of 5 points.", "The absorption of a small sphere of it in water has no strong, clear peak between 0.5 and 5 eV, but rises to 79 μm² per μm³ by 5 eV. The sphere's plasmon needs ε₁ near −3.5 and a small ε₂.", "From 0.89 eV to 1.20 eV the crystal is hyperbolic: ε₁ is negative for one polarisation and positive for another, and in both larger in size than ε₂. The loss matters least at 1.06 eV, where ε is −25 + 19i across c and 19 + 14i along c. Its lower end is set by the positive ε₁, and just beyond it ε is 16 + 16i along c. Its upper end is set by the negative ε₁, and just beyond it ε is −15 + 16i across c."]}, "run_times": {"this_property": ["r²SCAN single point with independent-particle optics (10 atoms, 294 k-points, 147-point k-mesh for the optics, 144 bands, k·p interpolation between the k-points): 76 s on 4 vCPUs (AMD EPYC)."]}}